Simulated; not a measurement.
{"material": "amorphous SiO₂/largely crystalline HfO₂ with an oxide layer of 75% Al and 25% Sn", "family": "dipole layers between amorphous silica and largely crystalline hafnia", "design": {"dopant": "Sn", "codopant": "Al", "share": 75}, "added_cations_1e14_per_cm2": {"Al": 5.44, "Sn": 1.81}, "method": "Learned potentials made this structure. NEP89 quenched the two films, and PET-MAD relaxed them, and then, with every mass set to 25 u, melted the middle of the stack at 5000 K, held it at 3200 K for 4.5 ps, cooled it to 1400 K in 9 ps and then to 100 K, and relaxed it. r²SCAN at 500 eV (PAW, Γ point, dipole correction) then relaxed it for up to 12 steps, towards 0.12 eV/Å. Atoms tagged 0 stayed where the potentials put them, and those tagged 2 moved as one body. The undoped stacks' and crystalline oxides' values were calculated beforehand in the DFT code, with the same PAW files. A threshold shift is the vacuum step of a blank, which is the same stack with a layer of HfO₂, less this stack's.", "check_against_measurements": "This method missed its check: for six elements, differences between mean shifts were 0.32 V off, where 0.25 was allowed and predicting no change gives 0.44. That supports a large change's direction, and not its size. The other quantities are unchecked. Measured with Al alone, in other stacks: +40 mV for each 10¹⁴/cm² (Suarez-Segovia et al., IEEE Electron Device Letters), and +0.12 V for 0.56 nm of its oxide (Zheng et al., IEEE Transactions on Electron Devices, 2022). No measured shift was compared for Sn.", "limits": "There is no silicon channel, gate metal or fixed charge, and the layer was put at the interface by hand. The potentials have no explicit long-range electrostatics. PET-MAD's energies favour large dipoles more than r²SCAN's do, so it probably exaggerates differences between layers. The slab's free faces can set its gap. The melt's height is fixed by an assumed volume for each oxide, which the added thickness mostly repeats.", "note": "This is one small glass. Its step scatters from glass to glass by 0.6 to 1.2 V, depending on the layer, so only the mean of many is a prediction. A state's shares are as the DFT code divides it among the atoms, and another division would give other shares.", "zero_of_the_shifts": "The blank only adds HfO₂ to HfO₂, which should shift nothing, yet its vacuum step lies 0.26 ± 0.05 V from that of the stack with no layer, for an unknown cause. So the zero of these shifts is unsure by about that much, and those from the blank were mostly more negative than the measured ones. This layer's mean shift is negative from the blank and positive from the stack with no layer, so the calculation doesn't show which way it moves a threshold.", "threshold_shift_of_all_cells_V": {"mean": -0.05, "standard_error": 0.076, "cells": 117, "mean_from_the_stack_with_no_layer": 0.253}, "r2SCAN": {"vacuum_step_hafnia_less_silica_eV": -1.755, "slab_gap_eV": 2.933, "highest_filled_state_shares": {"O": 0.92, "Si": 0.08, "Hf": 0.0, "Al": 0.0, "Sn": 0.0}, "lowest_empty_state_shares": {"O": 0.55, "Si": 0.0, "Hf": 0.16, "Al": 0.01, "Sn": 0.28}, "threshold_shift_V": -0.103, "largest_force_left_eV_per_angstrom": 0.064, "dopants": {"Al": {"effective_coordination_number": 4.09, "oxygen_bond_angstrom": 1.805, "share_of_its_oxygens_on_Si": 0.5, "share_of_its_oxygens_on_Hf": 0.5}, "Sn": {"effective_coordination_number": 5.61, "oxygen_bond_angstrom": 2.059, "share_of_its_oxygens_on_Si": 0.0, "share_of_its_oxygens_on_Hf": 0.8}}, "Si_O_Si_bridges": 39, "oxygens_on_one_Si": 17, "O_O_bonds": 0}, "structure_from_the_learned_potentials": {"cell_angstrom": [10.5, 10.5, 29.0], "elements": "O O Si O Si O O O O O Si Si O O O O O O O Si O O Si O O O O O Si O O O O Si O Si O Si O O Si O O O Si O O O Si O Si Si Si Si Si O O O O O O O O O Si Si Si Si O Si O Si Hf O O O Hf Hf O O O O O O Hf Hf O O O O O O O O O O O O O O O Hf Hf O O Hf Hf O O Hf Hf O O O Hf O O Hf Hf Hf O Hf O O O O O Hf O O Hf Hf O Hf O O O O Hf Hf O O Hf Hf O O O Al O O O O Al Al Al Al O O O O Al O Sn Sn O", "tags": "000100110111100000111011001101010000010101100100101111111100111110000000112212212121222121111221222222112111122221221122112121122211211112121112111111111111111111111", "positions_angstrom": [[3.497, 2.172, 6.406], [4.709, 10.22, 8.733], [0.591, 2.062, 8.768], [7.507, 2.674, 9.676], [2.102, 1.363, 6.416], [1.678, 7.81, 5.308], [0.936, 2.24, 10.314], [3.036, 3.513, 11.766], [9.574, 1.588, 8.424], [8.648, 0.436, 10.619], [6.698, 4.114, 9.994], [9.8, 5.143, 11.986], [5.419, 3.732, 10.934], [1.025, 2.388, 5.751], [9.637, 4.157, 6.499], [4.038, 8.484, 5.96], [7.383, 0.137, 8.375], [5.687, 0.768, 6.566], [5.311, 7.662, 10.544], [4.193, 4.597, 11.627], [9.802, 6.013, 10.578], [10.448, 8.305, 9.041], [4.248, 1.032, 9.548], [7.12, 5.497, 10.8], [1.365, 6.654, 7.689], [8.922, 6.267, 8.12], [7.975, 7.823, 10.133], [2.43, 7.862, 9.94], [2.509, 8.99, 6.066], [8.957, 9.224, 12.73], [2.26, 10.498, 5.541], [3.449, 1.025, 10.822], [4.19, 7.248, 8.337], [8.236, 1.189, 9.243], [9.948, 6.637, 5.773], [6.011, 10.142, 7.707], [7.526, 5.428, 6.079], [3.907, 7.143, 9.904], [5.747, 3.474, 6.481], [3.275, 3.528, 14.771], [4.978, 2.168, 7.021], [8.669, 4.025, 12.404], [1.311, 1.883, 12.82], [4.911, 2.234, 8.664], [9.001, 5.64, 6.628], [6.673, 7.385, 12.606], [5.216, 6.1, 6.441], [1.629, 1.094, 7.965], [1.519, 2.953, 11.681], [0.963, 3.523, 8.128], [2.491, 8.141, 14.358], [9.309, 7.11, 9.475], [6.227, 0.881, 13.941], [3.636, 1.961, 14.826], [6.794, 7.089, 11.021], [3.705, 5.666, 10.497], [4.541, 5.447, 13.027], [4.696, 1.364, 13.739], [6.573, 4.87, 8.534], [2.074, 9.091, 7.619], [5.297, 7.11, 15.232], [6.885, 0.486, 12.516], [9.278, 1.237, 13.111], [6.459, 10.151, 14.988], [8.457, 0.142, 12.195], [6.244, 4.941, 6.927], [4.938, 7.596, 6.969], [1.471, 7.997, 8.614], [6.199, 8.6, 7.241], [1.042, 6.544, 6.09], [1.518, 5.007, 5.806], [0.704, 3.779, 6.526], [9.429, 8.958, 19.464], [7.611, 8.021, 19.866], [6.39, 6.55, 21.876], [9.89, 4.027, 21.687], [6.707, 2.935, 16.537], [8.139, 5.435, 22.169], [8.135, 9.314, 23.622], [8.126, 7.644, 15.379], [6.389, 4.026, 21.685], [8.024, 5.298, 19.979], [2.889, 6.55, 21.878], [8.153, 10.496, 20.02], [4.638, 5.436, 22.168], [1.138, 0.188, 22.154], [8.142, 6.875, 23.689], [4.702, 5.319, 19.962], [9.888, 1.307, 21.868], [9.678, 7.043, 18.724], [6.887, 6.826, 17.59], [4.923, 8.035, 19.568], [5.479, 9.884, 17.632], [4.636, 9.315, 23.626], [4.639, 6.874, 23.692], [2.486, 6.694, 15.252], [6.386, 9.278, 21.673], [4.637, 4.061, 23.638], [9.889, 6.553, 21.867], [4.637, 1.619, 23.683], [9.889, 9.281, 21.671], [6.39, 8.025, 23.259], [3.968, 5.203, 15.557], [4.598, 0.128, 19.958], [2.889, 9.276, 21.672], [8.881, 6.431, 16.921], [9.953, 4.871, 19.508], [1.31, 5.324, 20.029], [2.945, 2.51, 19.007], [1.138, 5.435, 22.167], [9.889, 8.023, 23.254], [1.14, 4.061, 23.639], [1.138, 1.619, 23.685], [10.406, 0.03, 15.437], [2.889, 8.024, 23.26], [2.888, 1.302, 21.867], [8.08, 9.324, 17.525], [6.465, 8.518, 16.175], [9.889, 2.769, 23.267], [6.388, 2.768, 23.265], [0.001, 7.383, 16.084], [9.74, 7.956, 14.03], [8.137, 4.061, 23.641], [10.277, 2.905, 19.036], [2.887, 4.026, 21.684], [2.115, 7.813, 18.371], [1.033, 1.873, 16.948], [4.637, 0.186, 22.153], [1.134, 6.874, 23.689], [6.388, 1.302, 21.871], [6.408, 9.602, 19.453], [4.46, 1.225, 18.115], [8.138, 1.619, 23.687], [3.077, 9.08, 19.483], [8.232, 4.354, 16.595], [3.126, 5.142, 17.411], [6.05, 2.33, 18.311], [1.137, 9.314, 23.625], [3.025, 4.532, 19.263], [8.138, 0.189, 22.154], [2.292, 1.033, 14.942], [2.64, 0.059, 17.902], [6.371, 6.46, 19.476], [2.888, 2.768, 23.263], [2.284, 8.986, 15.826], [0.681, 4.328, 11.917], [10.038, 2.886, 14.785], [5.152, 7.125, 13.428], [7.084, 2.269, 14.477], [1.12, 8.396, 13.593], [10.427, 4.982, 17.5], [5.613, 4.479, 16.248], [1.659, 7.459, 16.709], [0.395, 1.356, 14.153], [1.613, 0.108, 16.297], [9.179, 0.072, 16.829], [10.363, 10.265, 18.121], [9.742, 6.237, 13.186], [8.508, 1.691, 16.877], [1.339, 10.358, 20.117], [8.64, 2.825, 13.631], [4.571, 1.813, 16.204], [1.134, 1.389, 18.874], [9.945, 3.148, 16.78], [3.773, 8.234, 13.426]]}, "structure_after_r2SCAN": {"cell_angstrom": [10.5, 10.5, 29.0], "elements": "O O Si O Si O O O O O Si Si O O O O O O O Si O O Si O O O O O Si O O O O Si O Si O Si O O Si O O O Si O O O Si O Si Si Si Si Si O O O O O O O O O Si Si Si Si O Si O Si Hf O O O Hf Hf O O O O O O Hf Hf O O O O O O O O O O O O O O O Hf Hf O O Hf Hf O O Hf Hf O O O Hf O O Hf Hf Hf O Hf O O O O O Hf O O Hf Hf O Hf O O O O Hf Hf O O Hf Hf O O O Al O O O O Al Al Al Al O O O O Al O Sn Sn O", "tags": "000100110111100000111011001101010000010101100100101111111100111110000000112212212121222121111221222222112111122221221122112121122211211112121112111111111111111111111", "positions_angstrom": [[3.497, 2.172, 6.406], [4.709, 10.22, 8.733], [0.591, 2.062, 8.768], [7.525, 2.652, 9.689], [2.102, 1.363, 6.416], [1.678, 7.81, 5.308], [0.927, 2.22, 10.308], [3.103, 3.469, 11.708], [9.574, 1.588, 8.424], [8.766, 0.356, 10.514], [6.743, 4.102, 9.974], [9.877, 5.066, 11.906], [5.467, 3.721, 10.904], [1.025, 2.388, 5.751], [9.637, 4.157, 6.499], [4.038, 8.484, 5.96], [7.383, 0.137, 8.375], [5.687, 0.768, 6.566], [5.34, 7.599, 10.546], [4.232, 4.563, 11.57], [9.869, 5.993, 10.54], [10.448, 8.305, 9.041], [4.227, 1.029, 9.529], [7.198, 5.466, 10.78], [1.365, 6.654, 7.689], [8.922, 6.267, 8.12], [8.004, 7.808, 10.096], [2.434, 7.846, 9.94], [2.509, 8.99, 6.066], [9.106, 9.077, 12.562], [2.26, 10.498, 5.541], [3.403, 1.005, 10.785], [4.19, 7.248, 8.337], [8.236, 1.189, 9.243], [9.948, 6.637, 5.773], [6.011, 10.142, 7.707], [7.526, 5.428, 6.079], [3.912, 7.133, 9.899], [5.747, 3.474, 6.481], [3.405, 3.32, 14.58], [4.978, 2.168, 7.021], [8.765, 3.907, 12.255], [1.44, 1.811, 12.752], [4.911, 2.234, 8.664], [9.001, 5.64, 6.628], [6.787, 7.339, 12.56], [5.216, 6.1, 6.441], [1.629, 1.094, 7.965], [1.594, 2.906, 11.633], [0.963, 3.523, 8.128], [2.621, 8.012, 14.176], [9.342, 7.1, 9.456], [6.356, 0.721, 13.758], [3.778, 1.755, 14.625], [6.848, 7.056, 10.976], [3.714, 5.65, 10.483], [4.608, 5.384, 12.988], [4.827, 1.181, 13.518], [6.573, 4.87, 8.534], [2.074, 9.091, 7.619], [5.411, 7.026, 15.116], [7.006, 0.301, 12.344], [9.397, 1.091, 12.966], [6.611, 10.018, 14.819], [8.584, -0.011, 12.057], [6.244, 4.941, 6.927], [4.938, 7.596, 6.969], [1.471, 7.997, 8.614], [6.199, 8.6, 7.241], [1.042, 6.544, 6.09], [1.518, 5.007, 5.806], [0.704, 3.779, 6.526], [9.661, 8.81, 19.23], [7.861, 7.883, 19.649], [6.636, 6.414, 21.627], [10.136, 3.891, 21.437], [6.851, 2.807, 16.311], [8.385, 5.299, 21.919], [8.381, 9.178, 23.373], [8.301, 7.566, 15.237], [6.635, 3.89, 21.436], [8.261, 5.171, 19.746], [3.135, 6.414, 21.629], [8.41, 10.368, 19.784], [4.884, 5.3, 21.919], [1.384, 0.052, 21.905], [8.388, 6.739, 23.439], [4.926, 5.187, 19.719], [10.134, 1.171, 21.619], [9.898, 6.889, 18.488], [7.088, 6.693, 17.392], [5.169, 7.907, 19.346], [5.65, 9.741, 17.422], [4.882, 9.179, 23.377], [4.885, 6.738, 23.442], [2.636, 6.539, 15.021], [6.632, 9.142, 21.424], [4.883, 3.925, 23.388], [10.135, 6.417, 21.617], [4.883, 1.483, 23.434], [10.135, 9.145, 21.422], [6.636, 7.889, 23.01], [4.102, 5.026, 15.276], [4.838, 0.003, 19.725], [3.135, 9.14, 21.423], [9.059, 6.276, 16.705], [10.182, 4.747, 19.269], [1.544, 5.177, 19.782], [3.127, 2.385, 18.759], [1.384, 5.299, 21.918], [10.135, 7.887, 23.004], [1.386, 3.926, 23.39], [1.384, 1.483, 23.436], [10.528, -0.151, 15.217], [3.135, 7.888, 23.01], [3.134, 1.166, 21.618], [8.246, 9.207, 17.39], [6.611, 8.38, 16.003], [10.135, 2.633, 23.017], [6.634, 2.632, 23.016], [0.185, 7.227, 15.898], [9.899, 7.858, 13.894], [8.383, 3.925, 23.392], [10.459, 2.749, 18.807], [3.133, 3.89, 21.434], [2.338, 7.659, 18.173], [1.174, 1.712, 16.714], [4.883, 0.05, 21.904], [1.38, 6.738, 23.44], [6.634, 1.166, 21.621], [6.665, 9.468, 19.215], [4.648, 1.091, 17.895], [8.384, 1.483, 23.438], [3.333, 8.94, 19.241], [8.382, 4.209, 16.426], [3.314, 5.004, 17.177], [6.183, 2.269, 18.091], [1.383, 9.178, 23.376], [3.252, 4.4, 19.024], [8.384, 0.053, 21.904], [2.467, 0.804, 14.775], [2.843, -0.072, 17.676], [6.6, 6.323, 19.272], [3.134, 2.632, 23.014], [2.41, 8.807, 15.658], [0.781, 4.296, 11.884], [10.14, 2.739, 14.622], [5.261, 7.073, 13.331], [7.21, 2.11, 14.271], [1.264, 8.256, 13.389], [10.621, 4.819, 17.26], [5.784, 4.336, 15.904], [1.849, 7.26, 16.522], [0.489, 1.201, 14.002], [1.741, -0.082, 16.12], [9.334, -0.084, 16.628], [10.601, 10.088, 17.842], [9.794, 6.104, 13.148], [8.651, 1.527, 16.685], [1.56, 10.233, 19.873], [8.764, 2.684, 13.458], [4.765, 1.635, 15.975], [1.341, 1.258, 18.636], [10.082, 2.985, 16.604], [3.91, 8.181, 13.269]]}, "run_times": ["melt and quench of 2 cells with the learned potential PET-MAD, 64 runs (165 atoms): 2,051 to 6,573 s each on 4 vCPUs (AMD EPYC, Intel Xeon).", "r²SCAN relaxation, 127 runs (165 atoms): 98 to 1,062 s each on 16 vCPUs (AMD EPYC, Intel Xeon).", "HSE06 single point, 3 runs (165 atoms): 389 to 684 s each on 16 vCPUs (AMD EPYC)."]}